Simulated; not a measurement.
{"kind": "the pinning of a ferroelectric domain wall by a point defect", "material": "AlN", "phase": "wurtzite (P6₃mc), whose non-polar parent has flat hexagonal layers. That phase is assumed, and needn't be the stable one, nor switch in practice", "condition": "on its own relaxed lattice", "wall": "180° wall on (10-10), the zigzag inversion boundary IDB*", "defect": "La in place of Al, neutral", "site": "at (0.333, 0.667, 0) of the non-polar parent's cell", "method": "Plane-wave PAW DFT at 0 K, with no applied field and no zero-point energy, in our DFT code, whose builds are named with the runs below. The main method is r²SCAN+rVV10, on whose forces the structures were relaxed. The periodic cell has 216 sites and two walls, and is 24 Å long. Its vectors are held at the clean cell's, midway through a step. The defect repeats every 9.3 Å along the wall, one to 93 Å², and every energy is for that area. One wall was put at 4 places, 2.7 Å apart. At each, the defect began on its own site, wherever the switching had carried that, and its diffusion wasn't searched. Deep in a domain the defect lies 7.2 Å or more from either wall. Each time DFT relaxed it, the learned potential PET-MAD then relaxed 11 shaken copies, and DFT tried the lowest other forms that it found, and those from the wall's other places, if any. A wall's stated distance leaves out any slide or lean of under a fifth of a step. At its lowest place, the host's moves and any empty site count from a clean cell whose wall lies only about there, which can shift them by 0.1 Å or more. A climbing elastic band joins each place to the next. It began on the clean wall's path, and on another too where PET-MAD found a lower one from other orders of the moving rows. The wall was held flat, so that all the rows of atoms in one plane reverse together, and PET-MAD proposed the band's steps. A wall that moves row by row meets lower barriers. The values in r²SCAN, PBEsol, LDA and HSE06 are single points on the main method's structures, stretched to each one's own lattice, which tend to agree better than separate relaxations would. Our DFT code's energies are on a shifted 2×2×1 k-mesh, at a cutoff of 540 eV (510 in HSE06). Its search for lower electronic states was on for each of those points, which were closed shells, without spin.", "numerical_checks": "For 55 cases in AlN, GaN and ZnO, a cell of 1.5 or 2 times the area, with longer columns, changed 54 bindings by 0.012 eV on average (7% of their mean size, and 0.15 eV at most, though some under 0.04 eV rose by half or more), and one by 0.22 eV, or 46% (GaN's N vacancy with a charge of +3, which took another form in the wider cell). But the barrier through the defect, less the clean wall's, fell in 46 of the 47 that have one, on average by about 100% of its mean size, and in nine enough to change its sign. For three defects in PbTiO₃, at 2.25 times the area, those two changes were 27% and 87%. For six at HfO₂'s Pbca wall, at twice the area, they were 7% and 104%, and for a charged vacancy the second changed sign. At another of HfO₂'s (010) walls three bindings fell by 8 to 38%, most for a charged vacancy that had held the wall partway through a step. So barriers, and such bindings, hold only for the cell that is named. Other walls of fluorites, and the niobates, hadn't been compared so. In 16 cases VASP's bindings on the same structures differed by 4% on average. Three times as many shaken copies changed none of 15 defects in AlN, HfO₂ and PbTiO₃ by over 1 meV, but shakes can miss a lower form altogether. Only fluorites can have had such starts, and the method says if they did. ", "series": ["The 180° wall on (10-10), the zigzag inversion boundary IDB*, in AlN, on its own relaxed lattice, with a defect at (0.333, 0.667, 0) of the non-polar parent's cell, in a supercell of 216 sites, changing the defect", "The 180° wall on (10-10), the zigzag inversion boundary IDB*, in AlN, with La in place of Al, neutral, at (0.333, 0.667, 0) of the non-polar parent's cell, changing the cell's width"], "lab_check": "No measured barrier or binding energy was found, nor any directly measured wall energy, so those are unchecked. The main method met five of six marks on walls' structure and gap, which were set beforehand. At GaN's (10-10) wall one domain's Ga layers lie 7.5 pm along c from the other's N layers, against a measured 8 ± 1 (7% less), and the wall expands by 4.7 pm, against 0 ± 4, which is the miss (1.7% of the planes' spacing; Labat et al., doi:10.1021/acsnano.5b03857). That plane is lower than (11-20), as is seen. The gap there is unchanged within 0.4%, where luminescence suggests a fall of 0.55% (arXiv:1607.04036). That met its mark only barely, so small changes of a gap shouldn't be trusted. In GaN with 31% Sc, the steps between facing columns are 2% larger for the metals, and 15% smaller for N, than those imaged in a film that its authors modelled at that share (arXiv:2312.08645).", "doubts": ["Some of these results are doubtful; see the notes after them."], "frame": "The wall lies in the xy plane, with the domain A above it and B below, and a step moves it upwards, so that B grows. From the non-polar parent, A's cations are shifted against its anions towards +x, and B's towards −x, and at a 90° wall both towards +z as well. A row is a line of atoms along x.", "meanings": "The binding energy is how far the lowest of the wall's places lies below the defect deep in the domain that it prefers. It's about zero or negative for a defect that repels the wall. The highest climb is the largest rise from any place to a later one as the wall passes, where steps beyond those calculated are taken to have the clean barrier.", "binding_energy_eV": {"r²SCAN+rVV10": 0.054, "r²SCAN": 0.055, "PBEsol": 0.041, "LDA": 0.044, "HSE06": 0.048}, "energy_deep_in_B_less_that_deep_in_A_eV": {"r²SCAN+rVV10": 0.0, "r²SCAN": 0.0, "PBEsol": 0.0, "LDA": 0.0, "HSE06": 0.0}, "clean_wall's_barrier_eV": {"r²SCAN+rVV10": 3.109, "r²SCAN": 3.11, "PBEsol": 2.868, "LDA": 2.976, "HSE06": 3.071}, "barrier_of_the_step_through_the_defect_upwards_and_downwards_eV": {"r²SCAN+rVV10": [3.521, 3.476], "r²SCAN": [3.522, 3.485], "PBEsol": [3.224, 3.16], "LDA": [3.341, 3.278], "HSE06": [3.472, 3.425]}, "highest_climb_to_pass_the_defect_upwards_and_downwards_eV": {"r²SCAN+rVV10": [3.666, 3.613], "r²SCAN": [3.674, 3.618], "PBEsol": [3.309, 3.269], "LDA": [3.437, 3.394], "HSE06": [3.59, 3.542]}, "agreement": "The methods agree on the sign of the defect's binding energy to the wall, and span 25% of the largest value. The methods agree on the sign of the barrier of the step through the defect, as the mean of its two directions, less the clean wall's, and span 18% of the largest value. The methods agree on the sign of the highest climb to pass the defect, in the harder direction, less the clean wall's barrier, and span 22% of the largest value.", "as_the_wall_passes": {"states": ["defect deep in A", "wall 3.6 Å below the defect", "top of band 1", "wall 0.9 Å below the defect", "top of band 2", "wall 1.8 Å above the defect", "top of band 3", "wall 4.5 Å above the defect", "defect deep in B"], "energies_eV": {"r²SCAN+rVV10": [0.0, -0.054, 3.115, 0.092, 3.612, 0.136, 3.137, -0.001, 0.0], "r²SCAN": [0.0, -0.055, 3.112, 0.097, 3.618, 0.133, 3.136, 0.0, 0.0], "PBEsol": [0.0, -0.042, 2.858, 0.043, 3.268, 0.107, 2.899, -0.001, 0.0], "LDA": [0.0, -0.044, 2.964, 0.052, 3.392, 0.115, 3.008, -0.001, 0.0], "HSE06": [0.0, -0.048, 3.058, 0.07, 3.542, 0.117, 3.099, 0.0, 0.0]}}, "in_r²SCAN+rVV10": {"clean_wall_energy_mJ_per_m2": 257, "single_domain": {"lattice_Å": {"a": 3.104, "c": 4.973}, "change_of_polarisation_as_the_wall_passes_by_Berry_phases_µC_per_cm2": 269.7}, "deep_in_A": {"La in place of Al": {"distances_to_the_nearest_counter_ions_Å": [2.26, 2.26, 2.27, 2.33, 3.03], "Bader_charge": 1.79}, "furthest_move_of_a_host_atom": "N, by 0.45 Å"}, "deep_in_B": {"La in place of Al": {"distances_to_the_nearest_counter_ions_Å": [2.26, 2.26, 2.27, 2.33, 3.03], "Bader_charge": 1.79}, "furthest_move_of_a_host_atom": "N, by 0.45 Å"}, "at_the_lowest_of_the_wall's_places": {"La in place of Al": {"distances_to_the_nearest_counter_ions_Å": [2.26, 2.26, 2.29, 2.32, 3.03], "Bader_charge": 1.79}, "furthest_move_of_a_host_atom": "N, by 0.45 Å"}}, "from_the_last_filled_level_to_the_first_empty_one_on_the_k-mesh_deep_in_A_deep_in_B_and_at_the_lowest_place_eV": {"r²SCAN+rVV10": [4.8, 4.8, 4.79], "HSE06": [5.72, 5.72, 5.72], "with_the_walls_and_no_defect": {"r²SCAN+rVV10": 5.5, "HSE06": 6.26}}, "structure_in_r²SCAN+rVV10": {"about": "The atoms within 3.9 Å of the defect at the lowest of the wall's places, in Å from it.", "atoms": ["La 0.000 0.000 0.000", "N -0.736 1.809 1.133", "N -0.736 -1.809 1.133", "N -0.773 0.000 -2.153", "N 2.322 0.000 0.052", "N -3.026 0.000 0.044", "Al -0.023 3.151 0.094", "Al -0.023 -3.151 0.094", "Al -0.060 1.577 -2.730", "Al -0.060 -1.577 -2.730", "Al 2.597 0.000 -1.800", "Al -2.589 0.000 -1.843", "Al 2.599 1.583 0.980", "Al 2.599 -1.583 0.980", "Al -2.580 1.607 0.998", "Al -2.580 -1.607 0.998", "Al -0.027 1.610 2.822", "Al -0.027 -1.609 2.823", "N 1.880 1.535 -2.617", "N 1.880 -1.535 -2.617", "N -0.603 3.085 -1.729", "N -0.603 -3.085 -1.729", "N 1.883 3.084 0.066", "N 1.883 -3.084 0.066", "N 1.885 -1.555 2.740", "N 1.885 1.555 2.740", "N -0.590 0.000 3.655"]}, "notes_on_the_results": {"doubts": ["The lowest place is at an end of the range, so a deeper one may lie beyond it."]}, "run_times": ["r²SCAN+rVV10 relaxation of the unit cell in our DFT code, with starts or steps proposed by the learned potential PET-MAD, and its Berry phases (4 atoms): 26 s on 8 vCPUs (AMD EPYC).", "r²SCAN+rVV10 relaxations and elastic bands of a clean wall in our DFT code, with starts or steps proposed by the learned potential PET-MAD (36 atoms): 259 s on 8 vCPUs (AMD EPYC).", "r²SCAN+rVV10 single points in our DFT code, with a search for lower electronic states, 2 runs (36 to 216 atoms): 39 to 346 s each on 8 vCPUs (AMD EPYC).", "r²SCAN+rVV10 relaxations and elastic bands of the clean wall in the defect's cell, in our DFT code, with starts or steps proposed by the learned potential PET-MAD (216 atoms): 1,138 s on 16 vCPUs (AMD EPYC).", "r²SCAN+rVV10 relaxations of the defect with the wall at one place, in our DFT code, with starts or steps proposed by the learned potential PET-MAD, 6 runs (216 atoms): 118 to 165 s each on 16 vCPUs (AMD EPYC, Intel Xeon).", "r²SCAN+rVV10 relaxations in our DFT code, where the defect's forms at the wall's places differed, from each other's (216 atoms): 264 s on 16 vCPUs (AMD EPYC).", "r²SCAN+rVV10 elastic bands of one step of the wall, in our DFT code, with starts or steps proposed by the learned potential PET-MAD, 3 runs (216 atoms): 917 to 1,609 s each on 16 vCPUs (AMD EPYC).", "r²SCAN relaxation of the unit cell in our DFT code, with starts or steps proposed by the learned potential PET-MAD, and its Berry phases (4 atoms): 22 s on 8 vCPUs (AMD EPYC).", "r²SCAN single points in our DFT code, with a search for lower electronic states (216 atoms): 166 s on 8 vCPUs (AMD EPYC).", "PBEsol relaxation of the unit cell in our DFT code, with starts or steps proposed by the learned potential PET-MAD, and its Berry phases (4 atoms): 20 s on 8 vCPUs (AMD EPYC).", "PBEsol single points in our DFT code, with a search for lower electronic states (216 atoms): 149 s on 8 vCPUs (AMD EPYC).", "LDA relaxation of the unit cell in our DFT code, with starts or steps proposed by the learned potential PET-MAD, and its Berry phases (4 atoms): 17 s on 8 vCPUs (AMD EPYC).", "LDA single points in our DFT code, with a search for lower electronic states (216 atoms): 111 s on 8 vCPUs (AMD EPYC).", "HSE06 relaxation of the unit cell in our DFT code, with starts or steps proposed by the learned potential PET-MAD (4 atoms): 19 s on 8 vCPUs (AMD EPYC).", "HSE06 single points in our DFT code, with a search for lower electronic states, 2 runs (216 atoms): 57 to 109 s each on one H200.", "r²SCAN+rVV10 single points in our DFT code, with a search for lower electronic states (216 atoms): 384 s on 16 vCPUs (AMD EPYC).", "r²SCAN single points in our DFT code, with a search for lower electronic states (216 atoms): 238 s on 16 vCPUs (AMD EPYC).", "PBEsol single points in our DFT code, with a search for lower electronic states (216 atoms): 200 s on 16 vCPUs (AMD EPYC).", "LDA single points in our DFT code, with a search for lower electronic states (216 atoms): 146 s on 16 vCPUs (AMD EPYC)."]}